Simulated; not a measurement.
{"formula": "ZrRuP", "space_group": "Pnma", "property": "Raman spectrum", "method": {"name": "harmonic modes at Γ, from force constants by perturbation theory in r²SCAN", "program": "The DFT code, with our own scripts for the modes and their symmetries", "known_error": "In our tests on 8 metals, half of 23 measured Raman lines were met within 2.1%, but three were 13 to 15% off."}, "notes": ["Only a few kinds of bond are examined in naming a mode's motion, so it may also stretch others.", "The lines' areas aren't calculated.", "The k-points can move a metal's low modes far: in our tests a denser mesh raised one by half in one metal, and made a large imaginary one real in another."], "caution": "Some of these results are doubtful; see the notes after them.", "structure": {"cell": {"a": 6.452, "b": 3.88, "c": 7.314}, "sites": [["Zr", "4c", 0.0214, 0.25, 0.1821], ["Ru", "4c", 0.1505, 0.25, 0.5608], ["P", "4c", 0.2758, 0.25, 0.8796]], "relaxed_in": "r²SCAN", "starting_structure": "a calculated one from the Materials Project"}, "values": {"lines_allowed_by_symmetry": 18, "strongest_line_cm-1": null, "strongest_line_percent_of_area": null, "strongest_line_efficiency_1e-9_per_cm_per_sr": null, "total_efficiency_1e-9_per_cm_per_sr": null, "lines": [{"frequency_cm-1": 127, "symmetry": "B2g", "kinetic_energy_and_motion": "Ru 75%, Zr 20%"}, {"frequency_cm-1": 139, "symmetry": "Ag", "kinetic_energy_and_motion": "Ru 57%, Zr 37%"}, {"frequency_cm-1": 148, "symmetry": "B1g", "kinetic_energy_and_motion": "Zr 90%"}, {"frequency_cm-1": 153, "symmetry": "Ag", "kinetic_energy_and_motion": "Zr 73%, Ru 20%"}, {"frequency_cm-1": 163, "symmetry": "B3g", "kinetic_energy_and_motion": "Zr 98%"}, {"frequency_cm-1": 174, "symmetry": "B2g", "kinetic_energy_and_motion": "Zr 81%"}, {"frequency_cm-1": 176, "symmetry": "B3g", "kinetic_energy_and_motion": "Ru 90%"}, {"frequency_cm-1": 188, "symmetry": "Ag", "kinetic_energy_and_motion": "Ru 88%"}, {"frequency_cm-1": 192, "symmetry": "B1g", "kinetic_energy_and_motion": "Ru 93%"}, {"frequency_cm-1": 193, "symmetry": "Ag", "kinetic_energy_and_motion": "Zr 66%, Ru 26%"}, {"frequency_cm-1": 196, "symmetry": "B2g", "kinetic_energy_and_motion": "Ru 48%, Zr 46%"}, {"frequency_cm-1": 221, "symmetry": "B2g", "kinetic_energy_and_motion": "Ru 65%, Zr 34%"}, {"frequency_cm-1": 316, "symmetry": "Ag", "kinetic_energy_and_motion": "P 86%; stretches Ru–P"}, {"frequency_cm-1": 321, "symmetry": "B2g", "kinetic_energy_and_motion": "P 85%"}, {"frequency_cm-1": 342, "symmetry": "Ag", "kinetic_energy_and_motion": "P 89%; stretches Ru–P"}, {"frequency_cm-1": 353, "symmetry": "B3g", "kinetic_energy_and_motion": "P 91%; stretches Ru–P"}, {"frequency_cm-1": 362, "symmetry": "B2g", "kinetic_energy_and_motion": "P 91%; stretches Ru–P"}, {"frequency_cm-1": 381, "symmetry": "B1g", "kinetic_energy_and_motion": "P 85%; stretches Ru–P"}], "optical_modes_by_where_symmetry_allows_them": {"Raman": "6Ag + 3B1g + 6B2g + 3B3g", "infrared": "5B1u + 2B2u + 5B3u", "neither Raman nor infrared": "3Au"}}, "ground_state": {"method": "r²SCAN", "program": "dft", "energy_above_hull_meV_per_atom": 0, "magnetic_order": "none"}, "notes_on_the_results": {"notes": ["In r²SCAN the crystal has no gap, so any laser would be in resonance.", "A separate calculation of its harmonic spectrum, by frozen waves, found no imaginary mode at its own wavevectors.", "The remaining notes are on the crystal's structure and ground state.", "Learned potentials relaxed some other structures of this formula and put them higher, and DFT didn't calculate them, so one may still be lower."]}, "run_times": {"this_property": ["r²SCAN DFPT Γ-point phonons with their ground state (12 atoms, 500 k-points): 16 min on 16 vCPUs (AMD EPYC)."]}}